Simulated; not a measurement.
{"formula": "Ba4Mn3TiO12", "space_group": "R-3m", "property": "lattice thermal conductivity", "of": {"temperature_K": 300}, "method": {"name": "the phonons' Boltzmann equation with three-phonon, four-phonon and isotope scattering but none by spins, and wave-like tunnelling between branches, on forces from r²SCAN+U", "program": "The DFT code, phono3py 4.13 and FourPhonon 1.3, with our own scripts for the force constants", "known_error": "In our test of r²SCAN near 300 K on 44 crystals that are bonded in three dimensions, it lay typically 13% above single crystals' measured values and 50% above polycrystals', and one in ten was off by a factor of 2. None of those was a metal or a magnet, or held hydrogen."}, "notes": ["The crystal is taken as perfectly ordered, and any mixing of its elements on one kind of site, as in a solid solution, would usually lower the conductivity, and greatly if their masses differ widely.", "The conductivity is a mean over directions, for the perfect lattice as it is at 0 K, whether or not that survives to this temperature.", "The force constants were fitted to the forces in 36 randomly displaced supercells, with Born charges found by perturbation theory with PBEsol+U, on the crystal as relaxed in that, with a U of 3.9 eV on Mn.", "The forces are those of the antiferromagnetic state that was calculated, at 0 K. Heat that the spins carry is left out, and so is their scattering of phonons. That scattering would lower the lattice's part, above all where the spins are disordered. In our test at 300 K, MnF₂, MnO and MnTe, and NiO and Fe₂O₃ with a U, came out at 0.7 to 1.4 times their measured conductivities, but Cr₂O₃ at 3.4 times.", "The strongest bonds set the cubic forces' share, which says little of a loosely held atom.", "The carriers' medians are weighted by the heat that each mode carries, and that of the free path needn't be the product of the other two. These medians follow whichever modes still carry the heat, so more scattering can raise them.", "Branches are counted from the lowest at each wavevector.", "The phonons' mesh has 441 wavevectors, and a listed mode's share of the heat is that of all its equivalent wavevectors together. The modes nearest Γ also stand for the longer waves that the mesh misses, so their shares, and those of the lowest frequencies, depend on the mesh.", "Tunnelling between branches is in the conductivity, and is left out of the shares of the heat and of the medians.", "An element's sites are numbered in the order in which the structure lists them.", "The heat capacity and the diffusivity too are the vibrations' alone.", "Wavevectors q are in the reciprocal axes of the conventional cell.", "The remaining notes are on the crystal's structure and ground state.", "In our tests on oxides, the gap in r²SCAN with a U missed measured ones by 0.5 eV on average, and was about as often too wide as too narrow.", "r²SCAN+U can choose the wrong magnetic order, or give one to a crystal that really has none."], "values": {"conductivity_W_per_m_K": 5.2, "conductivity_by_axis_W_per_m_K": {"a": 4.8, "b": 4.8, "c": 6.0}, "isotopically_pure_conductivity_W_per_m_K": 5.2, "conductivity_in_100_nm_grains_W_per_m_K": 3.6, "conductivity_by_axis_within_one_100_nm_grain_W_per_m_K": {"a": 3.3, "b": 3.3, "c": 4.3}, "frequency_below_which_heat_is_carried_in_100_nm_grains_cm-1": {"50%": 73, "90%": 315}, "percent_of_heat_by_the_lowest_three_branches_in_100_nm_grains": 54, "lattice_thermal_diffusivity_mm2_per_s": 2.0, "isochoric_heat_capacity_MJ_per_m3_K": 2.54, "heat_carriers": {"median_free_path_nm": 45, "median_speed_km_per_s": 3.0, "median_lifetime_ps": 13, "percent_of_heat_capacity_that_carries_half_the_heat": 0.6}, "frequency_below_which_heat_is_carried_cm-1": {"50%": 62, "90%": 267}, "percent_of_heat_by_frequency_cm-1": {"0 to 50": 31, "50 to 100": 43, "100 to 150": 6, "150 to 200": 4, "200 to 250": 5, "250 to 300": 4, "300 to 350": 3, "over 350": 5}, "percent_of_heat_by_branch": {"1": 20, "2": 23, "3": 25, "4": 2, "5": 3, "6": 1, "7 to 60": 26}, "modes_that_carry_the_most_heat": [{"branch": 3, "at": "q = (1/7, 0, 0)", "equivalent_wavevectors": 6, "frequency_cm-1": 59, "speed_km_per_s": 5.5, "lifetime_ps": 18, "percent_of_heat": 5.7}, {"branch": 3, "at": "q = (1/7, 0, 1/3)", "equivalent_wavevectors": 6, "frequency_cm-1": 63, "speed_km_per_s": 5.4, "lifetime_ps": 19, "percent_of_heat": 4.7}, {"branch": 3, "at": "q = (0, 0, 1/3)", "equivalent_wavevectors": 2, "frequency_cm-1": 27, "speed_km_per_s": 6.7, "lifetime_ps": 87, "percent_of_heat": 4.4}, {"branch": 3, "at": "q = (0, 1/7, 1/3)", "equivalent_wavevectors": 6, "frequency_cm-1": 62, "speed_km_per_s": 5.4, "lifetime_ps": 13, "percent_of_heat": 3.4}, {"branch": 1, "at": "q = (0, 1/7, 1/3)", "equivalent_wavevectors": 6, "frequency_cm-1": 36, "speed_km_per_s": 3.8, "lifetime_ps": 25, "percent_of_heat": 3.1}, {"branch": 2, "at": "q = (1/7, 0, 0)", "equivalent_wavevectors": 6, "frequency_cm-1": 35, "speed_km_per_s": 3.4, "lifetime_ps": 26, "percent_of_heat": 3.1}, {"branch": 1, "at": "q = (1/7, 0, 1/3)", "equivalent_wavevectors": 6, "frequency_cm-1": 35, "speed_km_per_s": 3.6, "lifetime_ps": 23, "percent_of_heat": 2.6}, {"branch": 2, "at": "q = (0, 1/7, 1/3)", "equivalent_wavevectors": 6, "frequency_cm-1": 38, "speed_km_per_s": 3.5, "lifetime_ps": 23, "percent_of_heat": 2.4}], "heat_capacity_weighted_anharmonic_linewidth_percent_of_frequency": 1.9, "cubic_forces_at_classical_thermal_displacements_percent_of_harmonic": 14, "four_phonon_percent_of_heat_carrying_phonons_scattering": 6, "tunnelling_percent_of_conductivity": 10}, "structure": {"cell": {"a": 5.667, "c": 27.799}, "sites": [["Ba", "6c", 0, 0, 0.2125], ["Ba", "6c", 0, 0, 0.3729], ["Mn", "3a", 0, 0, 0], ["Mn", "6c", 0, 0, 0.0901], ["Ti", "3b", 0, 0, 0.5], ["O", "18h", 0.1471, 0.8529, 0.956], ["O", "18h", 0.1662, 0.8338, 0.1263]], "relaxed_in": "r²SCAN+U (U = 1.7 eV on Mn and 1.4 eV on Ti)", "starting_structure": "a guess, made by putting other elements into another crystal's structure, and relaxing or resizing it with learned potentials"}, "ground_state": {"method": "r²SCAN+U", "program": "dft", "energy_above_hull_meV_per_atom": 0, "magnetic_order": "antiferromagnetic"}, "notes_on_the_results": {"notes": ["The conductivity would be 6% higher without four-phonon scattering, and unchanged in the relaxation-time approximation.", "Our own correction for the longest sound waves, which phono3py's mesh samples poorly, gives 11% of the conductivity.", "The grains' walls are taken to scatter every phonon. The conductivity in grains includes 0.52 W/(m K) of tunnelling, which was calculated again with the walls' scattering added to the modes' widths. The values by axis within one grain include tunnelling.", "Tunnelling isn't calculated again for the mean values without four-phonon scattering and with one isotope of each element, but is held at 0.52 W/(m K).", "By the fitted force constants, the lowest optical mode at Γ is 88 cm⁻¹, moving the atoms mostly along c, with 87% of its kinetic energy on Ba (67% on Ba2 and 20% on Ba1); and the lowest mode of the waves that double the cell, at q = (0, 0, 3/2), is 48 cm⁻¹, moving the atoms mostly perpendicular to c, with 58% of its kinetic energy on Ba (50% on Ba1), 19% on O (15% on O2) and 12% on Mn (12% on Mn2). A mode can be low because its atoms are heavy, so these shares needn't show which atom is held most loosely.", "A separate calculation of its harmonic spectrum, by frozen waves, found no imaginary mode at its own wavevectors."]}, "run_times": {"this_property": ["Drawing of randomly displaced supercells: 3 s on 4 vCPUs (AMD EPYC).", "r²SCAN+U single point, 40 runs (spin-polarised): from 36 s (120 atoms, 3 k-points) to 2.3 min (200 atoms, 3 k-points) on 16 vCPUs (AMD EPYC), summing to 59 min.", "PBEsol+U single point (40 atoms, 16 k-points, spin-polarised): 21 s on 4 vCPUs (AMD EPYC).", "PBEsol+U single point (40 atoms, 100 k-points, spin-polarised): 19 s on 16 vCPUs (AMD EPYC).", "PBEsol+U relaxation (40 atoms, 16 k-points, spin-polarised, 7 steps): 16 s on 16 vCPUs (AMD EPYC).", "PBEsol+U single point with band energies, 2 runs (40 atoms, 100 k-points, spin-polarised): 22 s (bands at 14 k-points) and 34 s (bands at 35 k-points) on 16 vCPUs (AMD EPYC).", "PBEsol+U DFPT permittivity and Born charges with their ground state (40 atoms, 49 k-points, further k-points of its own for the field's response, spin-polarised): 2.0 min on 16 vCPUs (AMD EPYC).", "phono3py and FourPhonon, phonon Boltzmann transport with three-phonon scattering and randomly sampled four-phonon processes, after a fit of force constants to given forces (20 atoms, 441 three-phonon q-points): 7.9 min on 16 vCPUs (AMD EPYC).", "Together these used 19 vCPU-hours."]}}